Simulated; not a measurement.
{"formula": "Au2SiTe3", "space_group": "Imm2", "property": "Bader charges", "method": {"name": "r²SCAN+rVV10, with Bader's analysis of the density", "program": "our DFT code", "known_error": "In our tests on over 100 crystals, our DFT code's and VASP's mean charges of an element differed by 0.01 e in the median, and by about 0.3 e at most, in perchlorates, where our DFT code's match a calculation with all the electrons."}, "notes": ["Sites are numbered by element in the order of the structure's list, and are given only where an element's atoms differ by 0.05 e or more.", "A Bader charge is not an oxidation state: in a salt it's usually smaller, and in an alloy it also counts how the atoms share the space.", "Our own script averages the atoms' charges, and gives any maximum of the density on a bond between two like atoms of a non-metal or metalloid to those atoms.", "Electrons between the atoms, as in an electride, count as an atom's unless the density has a maximum there.", "The values leave out spin–orbit coupling."], "caution": "The crystal's structure or ground state is in some doubt; see the notes after the results.", "structure": {"cell": {"a": 4.448, "b": 12.874, "c": 6.102}, "sites": [["Au", "4d", 0, 0.3382, 0], ["Si", "2a", 0, 0, 0.0298], ["Te", "2b", 0, 0.5, 0.2896], ["Te", "4d", 0, 0.164, 0.2557]], "relaxed_in": "r²SCAN+rVV10", "starting_structure": "a calculated one from the Open Quantum Materials Database"}, "values": {"mean_charges_e": {"Au": -0.26, "Si": 0.66, "Te": -0.05}, "charges_of_unlike_sites_e": {"Te1": -0.11, "Te2": -0.02}, "mean_basin_volumes_Å3": {"Au": 28.4, "Si": 18.9, "Te": 33.0}}, "ground_state": {"method": "r²SCAN+rVV10", "program": "our DFT code", "energy_above_hull_meV_per_atom": 119, "magnetic_order": "none"}, "notes_on_the_results": {"notes": ["The remaining notes are on the crystal's structure and ground state.", "Another structure of this formula, one built by analogy with a form of Cu₂SiTe₃, in space group Cc, lies 47 meV per atom below the crystal."]}, "run_times": {"this_property": ["Our DFT code, r²SCAN+rVV10 single point with Bader charges (6 atoms, 480 k-points): 45 s on 4 vCPUs (AMD EPYC)."]}}